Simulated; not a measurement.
{"series": "Binding of CN⁻, to give M(I) with 3 × cyanide, at a net charge of −2", "what_changes": "the element M", "about": "These values are gathered from the members' own records, and the series may have further members that aren't given here. A pair of members is compared in the methods that have both. The methods disagree on it if two put it in opposite orders, each by more than any stated margin, and it's otherwise too close to tell if one is within that margin. Signs are counted likewise. A percentage is null where the mean size is within the margin. Agreement between methods doesn't show that they're right.", "quantities": [{"quantity": "log₁₀ K of binding, with 12 outer waters", "methods_and_checks": ["Single points in def2-TZVPD and SMD water, with any CCSD(T) in a local approximation (DLPNO) and near its basis limit, on B3LYP-D4's structures and vibrations of the lowest forms that a learned potential proposed, at 25 °C. Any CCSD(T) has ωB97M-V's outer waters. All methods share their arrangements, which scatter by about 6 kJ/mol a solute, so small differences between members may be chance. Against 553 binding constants that were measured, or follow from measured constants, ωB97M-V's values with 12 outer waters were 2.5 powers of ten off on average (50% of their mean size), with a mean error of +1.8. The other methods' average misses were: PBE0-D3(BJ) 3.3, r²SCAN-D4 2.9, CCSD(T) 2.5 (on 131). Between like-charged cases that differ only in the ion or the ligand, the 2741 changes were off by 67% of their measured mean size, and 92% of the 1754 of a power of ten or more had the right sign. Within one oxidation state, the 2708 changes were off by 67% of their measured mean size, and 92% of the 1736 of a power of ten or more had the right sign. The check of ωB97M-V, whose marks were 2 powers of ten, 50% and 85%, was missed."], "members": [{"member": "Cu", "note": "[Cu(CN)₂(H₂O)₂]⁻ + CN⁻ ⇌ [Cu(CN)₃]²⁻ + 2 H₂O.", "ωB97M-V": 4.4, "PBE0-D3(BJ)": 5.4, "r²SCAN-D4": 5.7}, {"member": "Ag", "note": "[Ag(CN)₂]⁻ + CN⁻ ⇌ [Ag(CN)₃]²⁻.", "ωB97M-V": 3.9, "PBE0-D3(BJ)": 3.1, "r²SCAN-D4": 3.7, "CCSD(T)": 2.7}], "agreement": {"margin": 0.5, "all methods": {"on_each_member's_sign": {"agree": 2, "disagree": 0}, "on_each_pair's_order": {"agree": 0, "disagree": 0, "too_close_to_tell": 1}}, "PBE0-D3(BJ) against ωB97M-V": {"on_each_member's_sign": {"agree": 2, "disagree": 0}, "on_each_pair's_order": {"agree": 0, "disagree": 0, "too_close_to_tell": 1}, "mean_difference": 0.1, "mean_absolute_difference_as_percent_of_the_mean_size": 21.7, "mean_absolute_difference_in_changes_between_members_as_percent_of_their_mean_size": 360.0}, "r²SCAN-D4 against ωB97M-V": {"on_each_member's_sign": {"agree": 2, "disagree": 0}, "on_each_pair's_order": {"agree": 0, "disagree": 0, "too_close_to_tell": 1}, "mean_difference": 0.55, "mean_absolute_difference_as_percent_of_the_mean_size": 18.1, "mean_absolute_difference_in_changes_between_members_as_percent_of_their_mean_size": 300.0}}}, {"quantity": "log₁₀ K of binding, with no outer waters", "methods_and_checks": ["Single points in def2-TZVPD and SMD water, with any CCSD(T) in a local approximation (DLPNO) and near its basis limit, on B3LYP-D4's structures and vibrations of the lowest forms that a learned potential proposed, at 25 °C. Each species' form was chosen by ωB97M-V, allowing for outer waters, and so needn't be its lowest without them, or in another method. Against 553 binding constants that were measured, or follow from measured constants, ωB97M-V's values with no outer waters were 9.3 powers of ten off on average (185% of their mean size), with a mean error of +9.3. The other methods' average misses were: PBE0-D3(BJ) 10.0, r²SCAN-D4 10.1, LC-ωPBE-D3(BJ) 10.4, CCSD(T) 9.1 (on 188). Between like-charged cases that differ only in the ion or the ligand, the 2741 changes were off by 121% of their measured mean size, and 93% of the 1754 of a power of ten or more had the right sign. Within one oxidation state, the 2708 changes were off by 120% of their measured mean size, and 93% of the 1736 of a power of ten or more had the right sign. The check of ωB97M-V, whose marks were 2 powers of ten, 50% and 85%, was missed."], "members": [{"member": "Cu", "note": "[Cu(CN)₂(H₂O)]⁻ + CN⁻ ⇌ [Cu(CN)₃]²⁻ + H₂O.", "ωB97M-V": 6.6, "PBE0-D3(BJ)": 8.0, "r²SCAN-D4": 9.4, "LC-ωPBE-D3(BJ)": 9.1, "CCSD(T)": 6.6}, {"member": "Ag", "note": "[Ag(CN)₂]⁻ + CN⁻ ⇌ [Ag(CN)₃]²⁻.", "ωB97M-V": 1.6, "PBE0-D3(BJ)": 1.3, "r²SCAN-D4": 1.7, "LC-ωPBE-D3(BJ)": 2.3, "CCSD(T)": 0.5}], "agreement": {"margin": 0.5, "all methods": {"on_each_member's_sign": {"agree": 1, "disagree": 0, "too_close_to_tell": 1}, "on_each_pair's_order": {"agree": 1, "disagree": 0}}, "PBE0-D3(BJ) against ωB97M-V": {"on_each_member's_sign": {"agree": 2, "disagree": 0}, "on_each_pair's_order": {"agree": 1, "disagree": 0}, "mean_difference": 0.55, "mean_absolute_difference_as_percent_of_the_mean_size": 20.7, "mean_absolute_difference_in_changes_between_members_as_percent_of_their_mean_size": 34.0}, "r²SCAN-D4 against ωB97M-V": {"on_each_member's_sign": {"agree": 2, "disagree": 0}, "on_each_pair's_order": {"agree": 1, "disagree": 0}, "mean_difference": 1.45, "mean_absolute_difference_as_percent_of_the_mean_size": 35.4, "mean_absolute_difference_in_changes_between_members_as_percent_of_their_mean_size": 54.0}, "LC-ωPBE-D3(BJ) against ωB97M-V": {"on_each_member's_sign": {"agree": 2, "disagree": 0}, "on_each_pair's_order": {"agree": 1, "disagree": 0}, "mean_difference": 1.6, "mean_absolute_difference_as_percent_of_the_mean_size": 39.0, "mean_absolute_difference_in_changes_between_members_as_percent_of_their_mean_size": 36.0}, "CCSD(T) against ωB97M-V": {"on_each_member's_sign": {"agree": 1, "disagree": 0, "too_close_to_tell": 1}, "on_each_pair's_order": {"agree": 1, "disagree": 0}, "mean_difference": -0.55, "mean_absolute_difference_as_percent_of_the_mean_size": 13.4, "mean_absolute_difference_in_changes_between_members_as_percent_of_their_mean_size": 22.0}}}, {"quantity": "the product's shortest bond from the centre to that ligand, in Å", "methods_and_checks": ["B3LYP-D4 in C-PCM water, with no outer waters. Each species' form was chosen by ωB97M-V, allowing for outer waters, and so needn't be its lowest without them, or in another method."], "members": [{"member": "Cu", "note": "In [Cu(CN)₃]²⁻.", "B3LYP-D4": 1.971}, {"member": "Ag", "note": "In [Ag(CN)₃]²⁻.", "B3LYP-D4": 2.177}]}]}